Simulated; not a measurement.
{"formula": "Ba3Ta2O8", "space_group": "R-3m", "property": "phonon spectrum", "method": {"name": "harmonic phonons by finite displacements in r²SCAN", "program": "Our DFT code for the forces and phonopy 4.13 for the interpolation, with our own scripts for the force constants and sums", "known_error": "In our tests of r²SCAN, 11 of 136 crystals with a measured structure had an imaginary mode, and in 7 crystals whose lowest mode was at 20i to 73i cm⁻¹, VASP's lay within 9 cm⁻¹ of it."}, "notes": ["The force constants are from frozen waves at 4 distinct wavevectors, on a superlattice that is at least 12 Å across.", "The LO–TO splitting is from Born charges and ε∞ found by perturbation theory in our DFT code with r²SCAN.", "The optical frequencies at Γ are without the shift of the longitudinal modes.", "The zone's boundary is listed only where a wave doubles the cell.", "The dispersion's lines are in the reciprocal axes of the conventional cell, and run from Γ up to the wave that doubles the primitive cell. A point with * is interpolated, which is least sure for the lowest branches, and can make a real mode imaginary. At ζ = 0 the longitudinal modes have their shift for that direction.", "A negative frequency is an imaginary one.", "Wavevectors q are in the reciprocal axes of the conventional cell.", "The values leave out spin–orbit coupling.", "The remaining notes are on the crystal's structure and ground state.", "In a wide-gap oxide of Ti, V, Nb, Ta, Mo or W, the gap in r²SCAN is typically 0 to 15% below the measured edge of absorption, by our tests."], "caution": "Some of these results are doubtful; see the notes after them.", "values": {"has_imaginary_modes": true, "most_imaginary_frequency_cm-1": -47, "most_imaginary_at": "Γ", "highest_frequency_cm-1": 886, "optical_frequencies_at_gamma_cm-1": [-47, -15, -15, 57, 72, 72, 78, 78, 90, 95, 95, 117, 138, 138, 143, 146, 146, 151, 253, 253, 287, 287, 291, 306, 306, 324, 324, 381, 714, 714, 717, 717, 749, 750, 875, 879], "highest_longitudinal_frequency_at_gamma_cm-1": 886, "frequencies_at_zone_boundary_cm-1": {"q = (0, 0, 3/2)": [-46, -44, -44, 34, 34, 44, 44, 56, 90, 90, 94, 94, 97, 109, 120, 129, 129, 133, 135, 135, 153, 264, 264, 299, 299, 300, 300, 321, 321, 356, 381, 712, 712, 720, 720, 766, 838, 872, 881], "q = (1/2, 0, 1/2)": [-7, 51, 51, 52, 60, 60, 67, 84, 85, 91, 92, 105, 114, 126, 127, 139, 144, 149, 156, 157, 171, 236, 258, 279, 284, 284, 309, 313, 318, 345, 369, 712, 718, 740, 744, 754, 802, 871, 872], "q = (0, 1/2, 1)": [4, 41, 44, 51, 57, 61, 68, 87, 91, 94, 95, 108, 111, 123, 134, 137, 141, 150, 151, 155, 168, 249, 259, 276, 281, 292, 297, 322, 333, 333, 355, 714, 717, 732, 749, 780, 801, 866, 872]}, "dispersion_cm-1": {"(ζ, 0, 0)": {"ζ = 0": [-47, -15, 0, 0, 0, 23, 57, 72, 78, 78, 90, 95, 95, 117, 129, 138, 138, 143, 146, 151, 162, 253, 280, 287, 287, 291, 306, 306, 324, 324, 381, 714, 714, 717, 749, 750, 802, 875, 879], "ζ = 3/4*": [-29, 37, 41, 43, 50, 66, 71, 76, 82, 91, 96, 98, 107, 109, 120, 131, 135, 140, 141, 143, 157, 252, 274, 282, 288, 297, 305, 317, 322, 346, 366, 712, 720, 725, 739, 760, 818, 870, 877], "ζ = 3/2": [4, 41, 44, 51, 57, 61, 68, 87, 91, 94, 95, 108, 111, 123, 134, 137, 141, 150, 151, 155, 168, 249, 259, 276, 281, 292, 297, 322, 333, 333, 355, 714, 717, 732, 749, 780, 801, 866, 872]}, "(ζ, ζ, 0)": {"ζ = 0": [-47, -15, 0, 0, 0, 23, 57, 72, 78, 78, 90, 95, 95, 117, 129, 138, 138, 143, 146, 151, 162, 253, 280, 287, 287, 291, 306, 306, 324, 324, 381, 714, 714, 717, 749, 750, 802, 875, 879], "ζ = 1/3*": [31, 36, 48, 61, 64, 68, 79, 83, 87, 91, 95, 111, 112, 121, 135, 135, 142, 142, 150, 161, 180, 240, 270, 276, 281, 292, 299, 304, 325, 342, 360, 713, 714, 740, 747, 778, 793, 866, 871], "ζ = 1/2": [4, 41, 44, 51, 57, 61, 68, 87, 91, 94, 95, 108, 111, 123, 134, 137, 141, 150, 151, 155, 168, 249, 259, 276, 281, 292, 297, 322, 333, 333, 355, 714, 717, 732, 749, 780, 801, 866, 872]}, "(0, 0, ζ)": {"ζ = 0": [-47, -15, -15, 0, 0, 0, 57, 72, 72, 78, 78, 90, 95, 95, 127, 138, 138, 143, 146, 146, 170, 253, 253, 287, 287, 306, 306, 324, 324, 351, 381, 714, 714, 717, 717, 749, 837, 875, 886], "ζ = 3/4*": [-47, -32, -32, 20, 20, 56, 57, 57, 59, 86, 86, 95, 95, 99, 127, 134, 134, 139, 140, 140, 163, 258, 258, 292, 292, 304, 304, 322, 322, 353, 381, 713, 713, 719, 719, 757, 838, 873, 884], "ζ = 3/2": [-46, -44, -44, 34, 34, 44, 44, 56, 90, 90, 94, 94, 97, 109, 120, 129, 129, 133, 135, 135, 153, 264, 264, 299, 299, 300, 300, 321, 321, 356, 381, 712, 712, 720, 720, 766, 838, 872, 881]}}, "density_of_states": {"bin_width_cm-1": 50, "percent_of_modes": [8, 20, 20, 5, 2, 12, 10, 3, 0, 0, 0, 0, 0, 0, 10, 3, 2, 5], "percent_imaginary": 1.3}, "mean_frequency_cm-1": null, "zero_point_energy_meV_per_atom": null, "vibrational_entropy_J_per_K_mol_atoms": null, "isochoric_heat_capacity_J_per_K_mol_atoms": null}, "structure": {"cell": {"a": 6.073, "c": 21.344}, "sites": [["Ba", "3a", 0, 0, 0], ["Ba", "6c", 0, 0, 0.199], ["Ta", "6c", 0, 0, 0.4055], ["O", "6c", 0, 0, 0.3193], ["O", "18h", 0.1662, 0.8338, 0.5656]], "relaxed_in": "r²SCAN", "starting_structure": "a calculated one, made by putting other elements into a structure from the Materials Project or the Crystallography Open Database and relaxing it with the learned potential PET-OMat"}, "ground_state": {"method": "r²SCAN", "program": "our DFT code", "energy_above_hull_meV_per_atom": 51, "magnetic_order": "none"}, "notes_on_the_results": {"notes": ["There are imaginary modes at 3 of the 4 wavevectors that were calculated. The lowest calculated mode is 47i cm⁻¹ at Γ. It has 100% of its kinetic energy on O, and moves the atoms mostly perpendicular to c. O moves furthest. So the crystal would distort at 0 K, unless zero-point motion prevents it. Heat can make such a structure stable, which harmonic phonons can't show.", "The sums over the modes don't count as values, since they need every mode to be real. With every imaginary mode, which is 1.3% of all, taken as a real one of the same size, the sums over the zone give a mean frequency of 289 cm⁻¹, a zero-point energy of 53.7 meV per atom, and at 298 K an entropy of 30.9 and a heat capacity of 20.3 J/(K·mol of atoms). The lowest gap in the spectrum runs from 181 to 236 cm⁻¹."]}, "run_times": {"this_property": ["Our DFT code, r²SCAN single point, 13 runs (13 atoms, 4×4×4 k-mesh): 8 to 26 s each on 4 vCPUs (AMD EPYC), summing to 4.3 min.", "Our DFT code, r²SCAN single point, 32 runs (26 atoms, 32 k-points): 12 to 21 s each on 16 vCPUs (AMD EPYC), summing to 8.2 min.", "Our DFT code, r²SCAN DFPT permittivity and Born charges with their ground state (13 atoms, 50 k-points, further k-points of its own for the field's response): 17 s on 16 vCPUs (AMD EPYC).", "phonopy, phonon spectrum and thermal properties from given force constants (13 atoms): 3 s on 4 vCPUs (AMD EPYC).", "phonopy, phonon density of states from given force constants (13 atoms): 2 s on 4 vCPUs (AMD EPYC).", "phonopy, phonon dispersion from given force constants (13 atoms): 2 s on 4 vCPUs (AMD EPYC).", "Together these used 2.5 vCPU-hours."]}}